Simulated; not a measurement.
{"formula": "ZrV0.75Mn0.25P", "space_group": "Pnma", "property": "random alloy", "of": {"alloy": "ZrV1-xMnxP", "x": 0.25}, "method": {"name": "r²SCAN on a special quasirandom cell of 60 atoms, at 0 K and without the entropy of mixing", "program": "The DFT code, and icet 4.0 for the arrangement", "known_error": "We have no test on such alloys, and in our tests on eight alloys of two metals, the mixing energy missed the measured or fitted one by 17 meV per atom on average, and by 48 in Cu–Au."}, "notes": ["The cell's spins were started in the ferromagnetic order that was found for ZrMnP. No other start was tried, so a lower state may exist, and a real alloy's spins may be disordered. The mixing energy is taken from each end member's own lowest state, which for ZrVP has no moments.", "In our tests on metals, r²SCAN made strong magnets' moments 14% too large on average, and gave moments to many that have no magnetic order, which can also shift a mixing energy.", "Without a U, r²SCAN's gap in a compound with moments on an open d shell can be several times too narrow, or missing."], "caution": "Some of these results are doubtful; see the notes after them.", "structure": {"cell": {"a": 6.584, "b": 3.555, "c": 7.853}, "sites": [["Zr", "4c", 0.0381, 0.25, 0.1705], [{"V": 0.75, "Mn": 0.25}, "4c", 0.131, 0.25, 0.5578], ["P", "4c", 0.2627, 0.25, 0.8653]], "relaxed_in": "r²SCAN", "starting_structure": "one between the relaxed ZrVP and ZrMnP, both begun in the structure of ZrVP, which is a calculated one from the Materials Project"}, "values": {"mixing_energy_meV_per_atom": 15.5, "interaction_parameter_eV_per_shared_site": 0.248, "formation_energy_eV_per_atom": -1.172, "net_spin_moment_μB_per_atom": 0.2, "mean_sizes_of_spin_moments_in_atomic_spheres_μB": {"Zr": 0.06, "V": 0.58, "Mn": 2.97}, "density_g_per_cm3": 6.29, "volume_Å3_per_atom": 15.32, "volume_above_vegards_law_percent": 1.0}, "ground_state": {"method": "r²SCAN", "program": "dft", "energy_above_hull_meV_per_atom": 15}, "notes_on_the_results": {"notes": ["Those differ slightly, which adds to the error of any difference between the runs, and can by itself fail a check.", "The mixing energy takes the end members on the cell's own k-points, and would be 15.4 meV per atom with them on their usual meshes. In our tests on small cells of metals, the k-points left errors of up to 4 meV per atom in the mixing energy.", "Of its spins, 9 of the 15 on V ended against the net moment, and none had turned over.", "The structure is the supercell's average, in ZrVP's symmetry, and the atoms lie up to 0.09 Å from its sites. A learned potential took the relaxation's first steps, and DFT finished it.", "The formation energy is relative to ω-Zr (lower in r²SCAN than its usual form), bcc V, antiferromagnetic δ-Mn (lower in r²SCAN than its usual form) and black P (measured enthalpies usually start from red P or else from white P, which lies higher)."]}, "run_times": {"this_property": ["The learned potential PET-OMat, first guess at the structure, which DFT may not use, 2 runs (12 atoms): 7 to 8 s each on 4 vCPUs (AMD EPYC).", "r²SCAN single point, 11 runs (12 atoms): from 6 s (180 k-points, light settings) to 47 s (168 k-points, spin-polarised, light settings) on 4 vCPUs, summing to 3.6 min.", "r²SCAN single point, 11 runs (spin-polarised): from 9 s (12 atoms, 168 k-points, light settings) to 58 s (12 atoms, 480 k-points) on 16 vCPUs, summing to 4.2 min.", "r²SCAN relaxation (12 atoms, 216 k-points, 5 steps): 14 s on 16 vCPUs (AMD EPYC).", "r²SCAN single point with band energies (12 atoms, 270 k-points, bands at 226 k-points): 10 s on 16 vCPUs (AMD EPYC).", "r²SCAN single point, 10 runs (12 atoms): from 10 s (168 k-points, light settings) to 28 s (168 k-points, spin-polarised, light settings) on 4 vCPUs (AMD EPYC), summing to 3.2 min.", "r²SCAN single point, 16 runs: from 8 s (12 atoms, 168 k-points, spin-polarised, light settings) to 7.9 min (60 atoms, 120 k-points, spin-polarised) on 16 vCPUs (AMD EPYC), summing to 12 min.", "r²SCAN relaxation, 4 runs (spin-polarised): from 20 s (12 atoms, 224 k-points, 5 steps) to 8.8 min (60 atoms, 48 k-points, 5 steps) on 16 vCPUs (AMD EPYC), summing to 10 min.", "r²SCAN single point, 2 runs (12 atoms, spin-polarised, light settings): 52 s (168 k-points) and 59 s (180 k-points) on 4 vCPUs (AMD EPYC).", "r²SCAN single point with band energies, 5 runs (12 atoms, 500 k-points, spin-polarised): from 15 s (bands at 25 k-points) to 35 s (bands at 346 k-points) on 16 vCPUs (AMD EPYC), summing to 2.1 min.", "The learned potential PET-OMat, relaxations of the shaken end members, with the choice of their supercell (60 atoms): 16 s on 4 vCPUs (AMD EPYC).", "icet and the learned potential PET-OMat, search for a special quasirandom structure, and its relaxation to start DFT from (60 atoms): 20 s on 4 vCPUs (AMD EPYC).", "Together these used 8.3 vCPU-hours.", "Its runs, timed or not, include those on its pure end members."]}}